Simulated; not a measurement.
{"formula": "BaCaCu2Ga2", "space_group": "P-3m1", "property": "relaxed structure and formation energy", "method": {"name": "r²SCAN", "program": "dft", "known_error": "On alloys and other crystals with few anions or none in our tests, it missed measured formation enthalpies by 0.05 eV per atom and volumes by 1.5% on average. Its competing phases and elements may have used any of our builds. Put on one zero, their energies agreed within 0.13 meV per atom in nine of ten, but about one magnetic run in fifty ended in another state."}, "notes": ["A learned potential took the relaxation's first steps, and DFT finished it. No distortion of lower symmetry was looked for, except any that an order of spins or orbitals brings, so the crystal may be unstable against one.", "The hull is built from a list of measured and predicted phases of these elements, in the same method. Most of those were relaxed by a learned potential and then loosely by DFT, which in a few left the potential's cell as it was.", "In our tests the cohesive energies of 22 transition metals missed by 0.4 eV per atom on average, and a compound carries its elements' errors in proportion.", "The states at the Fermi level are averaged over about 0.1 eV.", "The formation energy is relative to bcc Ba, fcc Ca, fcc Cu and α-Ga.", "Our list of phases has no other structure of this formula, so none was compared."], "values": {"formation_energy_eV_per_atom": -0.291, "energy_above_hull_meV_per_atom": 79, "cohesive_energy_eV_per_atom": 3.22, "band_gap_eV": 0.0, "states_at_fermi_level_per_eV_per_atom": 0.66, "unenhanced_sommerfeld_coefficient_mJ_per_K2_per_mol_of_atoms": 1.57, "density_g_per_cm3": 5.3, "volume_Å3_per_atom": 23.17, "magnetic_order": "none", "dimensions_of_bonding": 3, "is_polar": false, "nearest_neighbours_Å": {"Cu–Ga": 2.55, "Ca–Cu": 3.03, "Ba–Ga": 3.53}, "neighbours": {"Ba": "6 Ga at 3.53 Å and 6 Cu at 3.56 Å", "Ca": "6 Cu at 3.03 Å and 6 Ga at 3.05 Å", "Cu": "3 Ga at 2.55 Å, 3 Ca at 3.03 Å and 3 Ba at 3.56 Å [1 more Ga at 3.32 Å]", "Ga": "3 Cu at 2.55 Å, 3 Ca at 3.05 Å and 3 Ba at 3.53 Å [1 more Cu at 3.32 Å]"}, "lowest_mixture_of_other_formulas": [{"formula": "CaCuGa", "space_group": "Imm2", "share_of_atoms": 0.375, "formation_energy_eV_per_atom": -0.389, "structure_is_by_analogy": true}, {"formula": "Ba5Ga6", "space_group": "P6_3/mcm", "share_of_atoms": 0.344, "formation_energy_eV_per_atom": -0.515, "structure_is_from": "the Materials Project"}, {"formula": "CaCu5", "space_group": "P6/mmm", "share_of_atoms": 0.25, "formation_energy_eV_per_atom": -0.115, "structure_is_from": "the Materials Project"}, {"formula": "BaGa2", "space_group": "P6/mmm", "share_of_atoms": 0.031, "formation_energy_eV_per_atom": -0.577, "structure_is_from": "the Materials Project"}], "energy_above_that_mixture_meV_per_atom": 79}, "structure": {"cell": {"a": 4.409, "c": 8.255}, "sites": [["Ba", "1a", 0, 0, 0], ["Ca", "1b", 0, 0, 0.5], ["Cu", "2d", "1/3", "2/3", 0.302], ["Ga", "2d", "1/3", "2/3", 0.7036]], "relaxed_in": "r²SCAN", "before_relaxation": {"source": "a calculated one from the Alexandria database", "space_group": "P-3m1", "cell": {"a": 4.501, "c": 8.098}, "sites": [["Ba", "1a", 0, 0, 0], ["Ca", "1b", 0, 0, 0.5], ["Cu", "2d", "1/3", "2/3", 0.3067], ["Ga", "2d", "1/3", "2/3", 0.6991]]}}, "notes_on_the_results": {"notes": ["No lower state came from starting with parallel or opposed spins. The first, coarse run had moments, which died in the relaxation."]}, "run_times": {"relaxation_and_ground_state": ["The learned potential PET-MAD, first guess at the structure, which DFT may not use (6 atoms): 9 s on 4 vCPUs (AMD EPYC).", "r²SCAN single point, 9 runs: from 8 s (6 atoms, 288 k-points, light settings) to 29 s (12 atoms, 144 k-points, spin-polarised, light settings) on 4 vCPUs (Intel Xeon), summing to 2.7 min.", "r²SCAN single point, 2 runs (12 atoms, 144 k-points, spin-polarised, light settings): 14 to 16 s each on 16 vCPUs (Intel Xeon).", "r²SCAN relaxation, 3 runs (6 atoms): from 12 s (726 k-points, 6 steps) to 20 s (320 k-points, spin-polarised, 9 steps) on 16 vCPUs (Intel Xeon), summing to 51 s.", "r²SCAN single point with band energies (6 atoms, 375 k-points, bands at 208 k-points): 19 s on 4 vCPUs (Intel Xeon).", "Together these used 34 vCPU-minutes."]}}